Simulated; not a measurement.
{"formula": "RaFeOsO6", "space_group": "P312", "property": "electric field gradients and quadrupole couplings", "method": {"name": "r²SCAN+U (U = 2.5 eV on Fe)", "program": "dft", "known_error": "These runs use the DFT code's usual PAW data, as the ground state did."}, "notes": ["The gradients are for atoms at rest. Vzz is the tensor's principal value of largest size. A coupling is the size of eQVzz/h, for the isotope's tabulated quadrupole moment Q (Stone, IAEA, INDC(NDS)-0833, 2021).", "Spin–orbit coupling is left out, which can move the gradients at and beside Os. In our tests it moved some heavy elements' by next to nothing, and Bi's in Bi₂Se₃ by over half.", "We haven't compared a gradient at Ra and Os with measurement, so the known error doesn't cover it.", "The gradients are those of the magnetic state, whose order, uneven filling of the orbitals or slight distortion can give a site a gradient or an asymmetry that the structure's symmetry forbids. Where it makes a site's atoms differ, the largest is given. An NQR line leaves out the hyperfine field of that order, which would split it.", "The gradient at Os depends on how its open d shell is filled, which spin–orbit coupling, left out here, can change. In our tests on four salts of Fe with nearly degenerate d orbitals, the splittings were mostly 1.6 to 3 times too large.", "The remaining notes are on the crystal's structure and ground state.", "Nearly all the compounds of Ra from which the hull is built are copies of like elements' compounds, so a missing competing phase is likelier than usual.", "The ground state's two gaps alone don't show whether spin–orbit coupling has inverted the bands.", "With spin–orbit coupling a gap in r²SCAN+U is usually too narrow, unless the bands are inverted, so it needn't be nearer the real one than the gap without.", "The magnetic orders were compared without spin–orbit coupling, which is strong on Os, and can change which is lowest.", "r²SCAN+U can choose the wrong magnetic order, or give one to a crystal that really has none."], "caution": "The crystal's structure or ground state is in some doubt; see the notes after the results.", "values": {"sites": {"Ra": {"Vzz_1e21_V_per_m2": -0.099, "asymmetry": 0.0}, "Fe": {"Vzz_1e21_V_per_m2": -0.63, "asymmetry": 0.0}, "Os": {"Vzz_1e21_V_per_m2": -50.8, "asymmetry": 0.0, "Vzz_axis": "along c", "isotope": "189Os", "quadrupole_coupling_size_MHz": 1057, "highest_NQR_line_MHz": 528}, "O": {"Vzz_1e21_V_per_m2": 6.3, "asymmetry": 0.7, "isotope": "17O", "quadrupole_coupling_size_MHz": 3.9, "highest_NQR_line_MHz": 1.08}}}, "structure": {"cell": {"a": 5.293, "c": 5.697}, "sites": [["Ra", "1a", 0, 0, 0], ["Fe", "1d", "1/3", "2/3", 0.5], ["Os", "1f", "2/3", "1/3", 0.5], ["O", "6l", 0.422, 0.0168, 0.6943]], "relaxed_in": "r²SCAN+U (U = 2.5 eV on Fe)", "starting_structure": "a guess, made by putting other elements into another crystal's structure, with its cell estimated from like compounds, by learned potentials and a fit to DFT's volumes"}, "ground_state": {"method": "r²SCAN+U", "program": "dft", "energy_above_hull_meV_per_atom": 14, "magnetic_order": "antiferromagnetic"}, "notes_on_the_results": {"notes": ["By Löwdin's projections in the DFT code, Os's d orbitals hold 5.47 electrons, and dxy + dx²−y² − (dxz + dyz)/2 − dz² is −0.30, with z along the axis of Vzz. These counts move charge from anions to cations, so they compare only between sites with like neighbours, and to about 0.03 electron. A positive imbalance makes Vzz more positive, but uneven p orbitals, which aren't counted, often outweigh it.", "The remaining notes are on the crystal's structure and ground state.", "The electrons with a U may settle in several states, and this is the lowest that a search found in this cell.", "The crystal has moments on Os, which has no U, and in our tests on such compounds so narrow a gap in r²SCAN+U was typically a seventh of HSE06's."]}, "run_times": {"this_property": ["r²SCAN+U single point with electric field gradients (18 atoms, 384 k-points, spin-polarised): 75 s on 4 vCPUs (Intel Xeon).", "r²SCAN+U single point (18 atoms, 384 k-points, spin-polarised): 1.7 min on 16 vCPUs (Intel Xeon).", "Together these used 32 vCPU-minutes."]}}